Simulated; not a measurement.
{"formula": "MgCl2", "space_group": "P-3m1", "property": "Seebeck coefficient against doping and temperature", "of": {"carriers": "holes"}, "method": {"name": "Boltzmann equation at a constant relaxation time, on r²SCAN's bands with spin–orbit coupling and without rVV10", "program": "The DFT code and BoltzTraP2 26.3.1", "known_error": "In our only tests with gaps over 1 eV in r²SCAN, on three oxides and TiCoSb, whose gaps reach 2.2 eV, it fell short of all 14 measured coefficients, typically by a third."}, "notes": ["BoltzTraP2 interpolated the bands from 115 k-points that symmetry leaves distinct, and misses further points near the edges by about 1 meV.", "Each mass is that of one parabolic band with as many holes and the same conductivity or Seebeck coefficient.", "The values without an axis are for grains of all orientations side by side.", "While one sign of carrier conducts, the coefficient depends on how the relaxation time changes with energy, and not on its length. The second set of values has scattering in proportion to the density of states, which in doped crystals missed measurements by more, nearly always falling short, and sometimes had the wrong sign.", "Doping only moves the Fermi level in the static crystal's bands, which is crude at 10²¹ per cm³. Phonon drag and polarons are left out, and whether the crystal can be so doped or so heated isn't calculated.", "The remaining notes are on the crystal's structure and ground state.", "The gap of a halide in r²SCAN+rVV10 is typically 25 to 35% too narrow, by our tests."], "caution": "Some of these results are doubtful; see the notes after them.", "values": {"net_doping_per_cm3": [1e+18, 1e+19, 1e+20, 1e+21], "seebeck_coefficient_microvolt_per_K": {"300 K": [612, 414, 220, 66], "600 K": [696, 498, 302, 126], "900 K": [758, 560, 364, 183]}, "seebeck_coefficient_with_scattering_by_density_of_states_microvolt_per_K": {"300 K": [572, 374, 184, 38], "600 K": [649, 451, 255, 74], "900 K": [695, 497, 299, 110]}, "seebeck_coefficient_by_axis_microvolt_per_K": {"a": {"300 K": [640, 442, 246, 84], "600 K": [731, 533, 337, 160], "900 K": [807, 609, 412, 231]}, "c": {"300 K": [604, 406, 213, 59], "600 K": [684, 485, 289, 110], "900 K": [735, 537, 340, 155]}}, "conductivity_over_relaxation_time_1e18_per_ohm_m_s": {"300 K": [0.018, 0.18, 1.7, 15], "600 K": [0.015, 0.15, 1.5, 13], "900 K": [0.013, 0.13, 1.3, 12]}, "conductivity_over_relaxation_time_by_axis_1e18_per_ohm_m_s": {"a": {"300 K": [0.0055, 0.055, 0.57, 6.4], "600 K": [0.0061, 0.061, 0.62, 6.4], "900 K": [0.0063, 0.063, 0.63, 6.4]}, "c": {"300 K": [0.042, 0.42, 4.1, 31], "600 K": [0.034, 0.34, 3.3, 27], "900 K": [0.027, 0.27, 2.6, 22]}}, "fermi_level_below_the_valence_band_top_eV": {"300 K": [-0.12, -0.06, 0.0, 0.13], "600 K": [-0.3, -0.18, -0.06, 0.11], "900 K": [-0.51, -0.33, -0.14, 0.06]}, "conductivity_mass_in_electron_masses": {"300 K": [1.6, 1.6, 1.6, 1.9], "600 K": [1.8, 1.8, 1.9, 2.1], "900 K": [2.2, 2.2, 2.2, 2.4]}, "seebeck_mass_in_electron_masses": {"300 K": [2.5, 2.5, 2.5, 2.3], "600 K": [2.4, 2.4, 2.4, 2.4], "900 K": [2.6, 2.6, 2.6, 2.8]}, "highest_power_factor_over_relaxation_time_1e10_W_per_m_K2_s": {"300 K": 9.4, "600 K": 22, "900 K": 39}, "doping_at_that_power_factor_per_cm3": {"300 K": 2e+20, "600 K": 7e+20, "900 K": 1e+21}, "seebeck_coefficient_at_that_power_factor_microvolt_per_K": {"300 K": 152, "600 K": 154, "900 K": 183}, "gap_of_these_bands_eV": 6.4}, "structure": {"cell": {"a": 3.622, "c": 5.83}, "sites": [["Mg", "1a", 0, 0, 0], ["Cl", "2d", "1/3", "2/3", 0.2347]], "relaxed_in": "r²SCAN+rVV10", "starting_structure": "a measured one from the Crystallography Open Database"}, "ground_state": {"method": "r²SCAN+rVV10", "program": "dft", "energy_above_hull_meV_per_atom": 0, "magnetic_order": "none"}, "notes_on_the_results": {"notes": ["The bands have a gap of 6.40 eV, against a gap of 6.41 eV without spin–orbit coupling.", "Within 0.3 eV of their top, the valence bands have maxima at Γ (one valley) and at Γ (one valley, 0.27 eV lower).", "The highest power factor is sought among the dopings of 10¹⁷ to 10²¹ per cm³ that give the coefficient the carriers' own sign, and leave the Fermi level within 0.5 eV of the gap. At 900 K it is still rising at one of those limits."]}, "run_times": {"this_property": ["r²SCAN single point, 2 runs (3 atoms): 4 s (196 k-points) and 6 s (700 k-points) on 4 vCPUs.", "r²SCAN single point with band energies, 2 runs (3 atoms, 196 k-points): 5 s (bands at 3 k-points) and 7 s (bands at 117 k-points) on 4 vCPUs (AMD EPYC).", "r²SCAN+SOC single point with band energies, 3 runs (3 atoms, 196 k-points): from 9 s (bands at 54 k-points) to 10 s (bands at 80 k-points) on 4 vCPUs (Intel Xeon), summing to 28 s.", "BoltzTraP2, band interpolation and Boltzmann transport (3 atoms, 6 bands, 115 irreducible k-points): 8 s on 4 vCPUs (AMD EPYC).", "BoltzTraP2, band interpolation and search for valleys (3 atoms, 6 bands, 115 irreducible k-points): 4 s on 4 vCPUs (AMD EPYC).", "Together these used 4.1 vCPU-minutes."]}}